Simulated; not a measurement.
{"fragment": "NiN", "formula": "NiN", "face": "NiAl(100)", "about": "Part of a network of reactions for the thermal atomic layer deposition of NiAl on itself. The slab was cut from the crystal at rev-vdW-DF2's lattice (a = 2.881 Å), and is 8.6 Å thick, with its lowest 57% of atoms held and Al outermost. In rev-vdW-DF2 its surface energy is 26% above that of the lowest face that was tried, (110), at chemical potentials midway between those of the film's equilibria with its two neighbouring solids. In rev-vdW-DF2's tests of this slab with Cl, CO and an adatom, a finer k-mesh than the energies' moved an energy of adsorption by up to 0.02 eV (1.4%), a wider cell (where the site was the same) by 0.007 eV (0.4%), and more held layers by 0.03 eV (1.9%), where the percentages are of those energies' mean size.", "method": "Plane-wave PAW DFT. rev-vdW-DF2 made the structures and vibrations, from starts that learned potentials proposed, and r²SCAN+rVV10, optB88-vdW and RPBE are single points on those structures. optB88-vdW is close kin to rev-vdW-DF2, so their agreement shows little, and RPBE has no dispersion, so it binds large fragments too weakly. A star marks what is adsorbed. Each fragment is alone in its cell on a clean face, where a film that grows is crowded and rough. Energies are electronic, with no zero-point energy unless they say so. The slab is Al48Ni36, with its lowest 48 atoms held, in a cell of 1.00 nm² by 25 Å, with a dipole correction. Its k-mesh is 2×2 shifted for structures and 3×3 shifted for energies, which are extrapolated from a Gaussian smearing of 0.2 eV. Each energy had a search for lower electronic states. rev-vdW-DF2's also tested for a magnet, and the other methods have spin only where it found one. Free molecules and solids were relaxed in rev-vdW-DF2 too, in cells and meshes of their own, and each method has one cutoff for them and the slab. Atoms count as bonded within 1.22 times the sum of their covalent radii plus 0.1 Å, and hollows of different stacking aren't told apart. Wavenumbers are with the slab held still, so by the reduced mass the stretch of a bond to one of its atoms is too low, by up to about half where that atom is much the lighter.", "search": "The learned potential PET-MAD relaxed 40 starts, which were made by docking it at random sites. It then tried 16 changes to the lowest. Another learned potential relaxed 48 more starts. DFT relaxed 3 of the proposed structures.", "known_errors": ["Against 9 binding energies of H, O and small molecules on Ru, Rh and Ir, derived from measurements, the mean absolute error was 0.33 eV (29% of the mean size) in rev-vdW-DF2, 0.49 (43%) in r²SCAN+rVV10, 0.33 (29%) in optB88-vdW and 0.29 (25%) in RPBE. In rev-vdW-DF2, all of them were too strong. RPBE's error is mostly that of NH₃ and two alkanes, which it binds too weakly or not at all. In rev-vdW-DF2, 7 differences between them of over 0.2 eV (0.61 on average) were 25% off, and 100% had the right sign. So rev-vdW-DF2 missed our pass mark (0.2 eV and 25%, with differences under 50% off and 85% right in sign). Trends between faces are barely tested. No measured case had a halogen, a precursor or a large ligand, or was on Mo or a compound.", "In all 26 whole reactions that were checked against tabulated enthalpies (of metal halides, carbonyls and RuO₄), all four methods put the way from the gaseous precursor to the film too far uphill, by a mean 1.6 to 1.9 eV a molecule (47% to 57% of the mean size). Their spread doesn't show this error, and how it's shared among the steps is unknown.", "A random 75 early fragments were searched again, about three times as hard and from another seed. In rev-vdW-DF2 that found a state over 0.1 eV lower (3% of a mean formation energy) in 6 of them, by at most 0.8 eV. The larger ones among them had had about 50 to 65 starts on PET-MAD, where later ones have 112."], "first_starts_that_became_something_else_on_PET-MAD": {"Ni* + N*": 2}, "formation_energy_eV": {"reaction": "Ni(solid) + NH3(g) → NiN* + 1.5 H2(g)", "rev-vdW-DF2": 0.12, "r²SCAN+rVV10": 0.37, "optB88-vdW": -0.1, "RPBE": 0.3, "range": "0.47 eV, 211% of their mean size (0.47 eV without RPBE)", "signs": "differ"}, "in_rev-vdW-DF2": {"bonded": "Ni to 4 Al; N to 2 Al", "bonds_to_the_slab_Å": {"Ni1–Al(s)": [2.32, 2.32, 2.82, 2.82], "N2–Al(s)": [1.86, 1.86]}, "own_bonds_Å": {"Ni1–N2": 1.78}, "bader_charge_e": -2.46, "bader_charges_e": {"Ni1": -0.67, "N2": -1.79}, "work_function_eV": {"clean": 4.22, "with_it": 4.47}, "largest_move_of_a_slab_atom_Å": 0.14, "wavenumbers_cm-1": "68 155 179 472 516 604", "poses_and_their_eV_above_it_on_the_structures_mesh": [["Ni to 4 Al; N to 2 Al", 0.0], ["Ni to 4 Al and 1 Ni; N to 2 Al", 0.01], ["Ni to 4 Al and 1 Ni", 1.81]], "structure_Å": "Ni1 0.00 0.00 1.59; N2 1.46 -0.98 1.34; Al(s) -0.07 1.74 0.05; Al(s) -1.63 -0.60 0.05; Al(s) 0.87 -2.23 0.09; Al(s) 2.39 0.05 0.09"}, "run_times": ["a search for a fragment's poses with the learned potential PET-MAD (86 atoms): 161 s on 16 vCPUs (AMD EPYC).", "relaxations with a learned potential, and not DFT (86 atoms): 5 s on one shared H100.", "rev-vdW-DF2 relaxation of a slab, 4 runs (84 to 86 atoms): 53 to 150 s each on 16 vCPUs (AMD EPYC, Intel Xeon).", "rev-vdW-DF2 single point on a slab, with a search for lower electronic states, 4 runs (84 to 86 atoms): 25 to 828 s each on 16 vCPUs (AMD EPYC, Intel Xeon).", "r²SCAN+rVV10 single point on a slab, with a search for lower electronic states, 2 runs (84 to 86 atoms): 124 to 214 s each on 16 vCPUs (AMD EPYC, Intel Xeon).", "optB88-vdW single point on a slab, with a search for lower electronic states, 2 runs (84 to 86 atoms): 37 to 148 s each on 16 vCPUs (AMD EPYC, Intel Xeon).", "RPBE single point on a slab, with a search for lower electronic states, 2 runs (84 to 86 atoms): 58 to 71 s each on 16 vCPUs (Intel Xeon).", "rev-vdW-DF2 force constants of an adsorbate by finite differences in the DFT code (86 atoms): 137 s on 16 vCPUs (AMD EPYC)."]}